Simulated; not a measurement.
{"what": "Modifying a surface, as before an etch: OH replaced by Br, on AlN(10-10), with one OH on each top Al and one H on each top N", "coverage": "4 exchanges in the cell, which is 4.3 per nm², or 2/3 for each (1×1) cell of the unreconstructed face", "series": "The coverage changes, through 1, 2, 4 and 6 in the cell.", "method": "Plane-wave PAW DFT in our DFT code, with a smooth cutoff centred on 570 eV, a Γ-centred 2×2 mesh, a dipole correction, and Gaussian smearing of 0.02 eV, extrapolated to zero. Slabs and gases were relaxed in r²SCAN+rVV10. RPBE, rev-vdW-DF2 and HSE06 are single points on the r²SCAN+rVV10 structures and lattice, and of those only rev-vdW-DF2 has dispersion. The cell keeps the untreated lattice, so a modified layer can be strained. Energies have no zero-point, thermal or spin–orbit terms, and none is a barrier. Each slab's energy had a search for lower electronic states, spin-polarised ones included (a lighter one in HSE06). Each gas is the lowest of a few shapes, in each functional's own lowest spin, which needn't be the measured ground state.", "starting_surface": "Al₄₈H₂₄N₄₈O₁₂, over 92.6 Å². The slab was cut from the bulk crystal, with 4 bilayers and the same ending on its back. That and the lowest 2 bilayers are held. The best arrangements from annealing with the learned potential PET-MAD-S were at most 0.01 eV lower in DFT.", "search": "Basin hopping with short anneals, on the learned potentials PET-MAD-XS and PET-MAD-S (1.6), which have no spin, tried 6,596 structures, with the added atoms on the surface, in its bonds and beneath it. The lowest structures at a lower coverage (repeated at other sites) and with other added elements were also tried here, first on a learned potential. The surface's own atoms could move, but none was added or lost beyond the exchange, which fixes only the net composition. A structure didn't count if a molecule had come off (but for a hydride that hydrogen bonds hold), if two like added atoms had bonded, if one lay among the held atoms, or if it stood over 6 Å above the starting top. DFT calculated 17 of them and relaxed 6, with PET-MAD-S choosing the optimiser's steps. The lowest in this cell needn't be the real surface's form, nor one that it can reach.", "known_errors": "This surface's values haven't been checked against measurements. On elemental metals, r²SCAN+rVV10 overbound 14 measured adatoms by a mean 12% of their bonds (0.41 eV), and RPBE erred by 5%. Against nine measured enthalpies of reactions among main-group gases, the bare electronic energies were off by a mean 2% (0.16 eV) in r²SCAN+rVV10, 8% in RPBE, 5% in rev-vdW-DF2 and 2% in HSE06. Against four of tungsten's fluorides, which also lack spin–orbit coupling, r²SCAN+rVV10 overbound by a mean 7% (0.9 eV). Removal energies haven't been checked against measurements, and aren't etch rates. They can jump by several eV between coverages, with how well the hole heals. Of about 1,600 whose remaining atoms another calculation also reached, a fifth were over 10% lower with the rest in its lowest known form. RPBE's removal energies can be far below the others'. In one test each on Si, TiN and HfO₂, relaxing the slabs in RPBE at its own volume raised them by 1, 5 and 19% (up to 0.65 eV), which closed under a fifth of that difference. A second search, twice as hard and from another seed, ended over 0.05 eV a cell above or below the first in 3 of 78 plain overlayers, and in 33 of 76 rebuilt layers. Those 33 differed by a median 3% of the mean reaction energy (0.04 eV), and four by over 10%. On the same structures and one k-point, VASP differed from our DFT code by a mean 0.7% in both 173 reaction energies (0.01 eV) and 100 removal energies (0.03 eV).", "lowest_structure_in_r²SCAN+rVV10": "The added atoms lie on the surface, and break none of its back bonds.", "reaction_energies_eV (negative is downhill)": [{"reaction": "OH(surface) + HBr(g) → Br(surface) + H₂O(g)", "mean_from_the_starting_surface": {"r²SCAN+rVV10": -0.01, "RPBE": 0.12, "rev-vdW-DF2": 0.02, "HSE06": 0.02}, "methods_on_its_sign": "too near zero to tell", "mean_from_2_to_4_in_the_cell": {"r²SCAN+rVV10": 0.13, "RPBE": 0.24, "rev-vdW-DF2": 0.14, "HSE06": 0.15}}, {"reaction": "OH(surface) + 1/2 Br₂(g) → Br(surface) + 1/2 O₂(g) + 1/2 H₂(g)", "mean_from_the_starting_surface": {"r²SCAN+rVV10": 1.96, "RPBE": 2.0, "rev-vdW-DF2": 2.0, "HSE06": 2.09}, "methods_on_its_sign": "they agree"}], "taking_off_an_atom": {"about": "The energy to take one atom of the surface into the gas, alone or with ligands from within 5 Å. PET-MAD-S ranked up to 12 unlike atoms that have enough within that reach, mostly with only their own and the nearest others, and DFT relaxed what the easiest of those left behind. That had no further search, so each value is an upper bound on its reaction's energy in this cell. A lone atom was taken from a modified site. Bonds and moves are net changes, since a like atom can drop into the hole. Only these products were tried.", "from_this_surface": [{"leaves_as": "AlBr₃(g)", "its_unpaired_electrons_in_r²SCAN+rVV10": 0, "energy_eV": {"r²SCAN+rVV10": 6.83, "RPBE": 4.47, "rev-vdW-DF2": 6.31, "HSE06": 5.86}, "methods_on_the_sign": "they agree", "bonds_cut": {"Al–N": 3, "Al–Br": 2}, "net_bonds_gained_by_the_rest": {"Al–N": 1}, "its_ligands": "It had 1 of its 3 ligands, and took 2 from other atoms.", "atoms_tried": 5, "largest_move_of_the_rest_Å": 0.8}]}, "the_modified_layer": {"about": "All in r²SCAN+rVV10, as means over each group. For the surface's own atoms, two numbers are the values before and after the modification. Bonds are judged by distance. A back bond joins two of the starting surface's atoms, other than H and terminal groups, and counts as broken once it's 25% longer or another atom has gone into it. ICOHP (more negative for a stronger covalent bond, and not a bond energy) and the bond order ICOBI come from our DFT code's own, still provisional projection, and compare only between bonds of the same elements. Bader's charges are left out where their basins are in doubt. Löwdin's depend on the projection, and show only trends.", "added_atoms": [{"atoms": "4 Br, bonded to 1 Al", "height_over_those_Å": 2.24, "Bader_charge_e": -0.79, "Löwdin_charge_e": -0.24, "Br–Al": {"length_Å": 2.304, "ICOHP_eV": -6.59, "ICOBI": 0.86}}], "lowest_and_highest_added_atom_over_the_starting_top_Å": [0.05, 0.11], "mean_distance_to_the_nearest_like_added_atom_Å": {"Br": 3.72}, "the_surface's_atoms": [{"atoms": "4 Al, bonded to 1 Br of the added atoms", "rise_Å": 0.0, "Bader_charge_e": [2.52, 2.48], "change_of_Löwdin_charge_e": -0.2, "back_bonds_an_atom": {"before": 3.0, "kept": 3.0}, "kept_back_bonds": {"to": "N", "length_Å": [1.893, 1.888], "ICOHP_eV": [-5.43, -5.38], "ICOBI": [0.576, 0.59]}}], "broken_back_bonds_in_the_cell": 0}, "levels_eV": {"about": "The edges are the highest filled and lowest empty levels on the mesh, from the vacuum over the top face. The whole slab's are often states of its untreated back, so the upper half's take only levels with a third or more of their weight above about the starting slab's middle, and can jump by 1 eV or more as a level crosses that share. They are a thin slab's, which may be surface states, and aren't the bulk's ionisation energy or electron affinity.", "edges": {"r²SCAN+rVV10": {"before": {"whole_slab": [-6.93, -1.84], "upper_half": [-6.93, -1.84]}, "after": {"whole_slab": [-6.52, -2.81], "upper_half": [-6.52, -2.25]}}, "HSE06": {"before": {"whole_slab": [-7.52, -1.68], "upper_half": [-7.52, -1.68]}, "after": {"whole_slab": [-7.04, -2.63], "upper_half": [-7.04, -2.1]}}}, "rise_of_the_vacuum_level_over_the_held_atoms'_potential": {"r²SCAN+rVV10": 1.04, "RPBE": 0.96, "rev-vdW-DF2": 0.95, "HSE06": 1.03}}, "other_structures": {"others_that_r²SCAN+rVV10_relaxed_to_within_0.01_to_0.2_eV_a_cell": 1, "some_with_other_sites_or_bonds (which needn't be the next lowest)": [{"r²SCAN+rVV10_energy_above_this_one_eV_a_cell": 1.03, "added_atoms": "4 Br bonded to 1 Al. Broken bonds of the surface's own: 2. New ones: 2."}]}, "structure": {"about": "Relaxed in r²SCAN+rVV10, in Cartesian Å, and without its 90 deepest atoms.", "cell": [[10.556, 0.0, 0.0], [-4.685, 8.773, 0.0], [0.0, 0.0, 33.0]], "added": ["Br -1.88 6.94 15.43", "Br 3.43 4.12 15.42", "Br 8.08 0.92 15.41", "Br 0.56 2.40 15.38"], "others": ["H 5.63 5.08 15.42", "H 0.27 7.84 15.34", "O 0.96 8.06 14.71", "O 6.23 5.26 14.69", "H 4.26 1.94 14.07", "H 4.62 7.79 14.05", "H -0.85 4.88 14.05", "H 1.49 0.49 14.03", "H 6.95 3.50 13.99", "H 1.85 6.43 13.99", "Al 8.00 1.45 13.18", "Al 0.21 2.91 13.17", "Al 0.61 8.72 13.17", "Al 2.96 4.41 13.17", "Al 5.70 5.81 13.17", "Al -2.14 7.30 13.15", "N 4.41 1.63 13.10", "N 4.80 7.48 13.09", "N -0.69 4.58 13.08", "N 1.65 0.19 13.06", "N 2.05 6.04 13.05", "N 7.13 3.12 13.05", "N 1.86 3.14 12.28", "N 9.66 1.67 12.28", "Al 2.74 1.48 12.24", "N 6.93 0.21 12.24", "Al 10.54 0.01 12.24", "N 4.58 4.59 12.24", "Al 5.46 2.94 12.23", "N -3.22 6.07 12.23", "Al 3.13 7.33 12.23", "N -0.52 7.52 12.23", "Al 0.38 5.87 12.23", "Al 8.20 4.41 12.23"]}, "run_times": ["r²SCAN+rVV10 relaxation of the starting surface in our DFT code, with other functionals' single points (132 atoms): 352 s on 16 vCPUs (AMD EPYC).", "r²SCAN+rVV10 relaxations of a gas in our DFT code, with other functionals' single points, 6 runs (2 to 4 atoms): 29 to 800 s each on 8 vCPUs (AMD EPYC).", "r²SCAN+rVV10 relaxations with the treatment undone, in our DFT code (132 atoms): 459 s on 16 vCPUs (AMD EPYC).", "HSE06 single points in our DFT code, from r²SCAN+rVV10's states (132 atoms): 659 s on 32 vCPUs (AMD EPYC 9755).", "basin hopping on the learned potentials PET-MAD-XS and PET-MAD-S (1.6), 2 runs (128 atoms): 1,337 to 1,457 s each on 16 vCPUs (AMD EPYC, Intel Xeon).", "r²SCAN+rVV10 relaxations of a coverage's candidates in our DFT code, with other functionals' single points, 2 runs (128 atoms): 517 to 1,275 s each on 16 vCPUs (AMD EPYC, Intel Xeon 6975P-C).", "relaxations with a learned potential, and not DFT, 2 runs (128 atoms): 1 s each on one shared H100.", "r²SCAN+rVV10 relaxations of the surfaces that products leave behind, in our DFT code, with other functionals' single points (124 atoms): 371 s on 16 vCPUs (AMD EPYC).", "HSE06 single points in our DFT code, from r²SCAN+rVV10's states (128 atoms): 58 s on one H100."]}